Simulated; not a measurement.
{"formula": "ZnAuTe2", "space_group": "I-42d", "property": "band gap", "method": {"name": "HSE06, without phonons or spin–orbit coupling", "program": "dft", "known_error": "In our tests HSE06 closed several narrow gaps, of up to 0.3 eV, and an optical one of 0.75 eV. A zero can also be false where the real crystal has a lower symmetry."}, "notes": ["The calculation keeps the crystal's symmetry, so it could miss a gap that needs orbitals or charges to order, or atoms to pair."], "structure": {"cell": {"a": 6.163, "c": 12.099}, "sites": [["Zn", "4a", 0, 0, 0], ["Au", "4b", 0, 0, 0.5], ["Te", "8d", 0.241, 0.25, 0.125]], "relaxed_in": "r²SCAN+rVV10", "starting_structure": "a calculated one from the Alexandria database"}, "values": {"band_gap_eV": 0.0, "band_gap_with_spin_orbit_eV": null}, "ground_state": {"method": "r²SCAN+rVV10", "program": "dft", "energy_above_hull_meV_per_atom": 132, "band_gap_eV": 0.0, "band_gap_with_spin_orbit_eV": 0.0, "magnetic_order": "none"}, "notes_on_the_results": {"notes": ["HSE06 with spin–orbit coupling wasn't run, since so plain a metal would have no gap with it either."]}, "run_times": {"this_property": ["HSE06 single point with band energies (8 atoms, 75 k-points, bands at 4 k-points): 44 s on 16 vCPUs (Intel Xeon)."]}}